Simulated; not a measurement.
{"property": "migration barrier of a dopant or an impurity", "host": "SiC", "host_structure": "4H", "guest": "Cr", "defect": "interstitial Cr", "charge": 0, "unpaired_electrons": 0, "choice_of_charge": "A rough first look in r²SCAN tried the charges +3, +2, +1 and 0. This one was taken as the lowest of those over part of the gap. It needn't be the stable one at a given Fermi level.", "definition": "The highest point of the lowest path that was found on which the guest can travel without end in at least one direction, counted from the defect's lowest form (a form is a relaxed local minimum), at a fixed charge and spin. As for diffusion in equilibrium, the path needn't pass through that form, though a guest that starts there has to get out of it first. The guest may take a host atom's site while that atom stays beside it (within 3.3 Å for the lowest form, unless the path has a lower one, and about 4.7 Å on the way, or 0.3 Å more in the larger cell). It leaves out the energy to form the defect, and any trapping at others.", "method": "Plane-wave PAW DFT in our DFT code, on the host's r²SCAN lattice, with the supercell fixed and all atoms free. Forms were relaxed from many starts and joined by climbing-image elastic bands, in r²SCAN at 420 eV, in 96 sites with one mean-value k-point. The search then went on from its low forms and hops in 400 sites with one mean-value k-point. In all it took 361 relaxations and 308 bands in r²SCAN. r²SCAN's barrier is from single points on the deciding structures, at 520 eV with 2×2×2 k-points. HSE06's adds to each of those the change from r²SCAN to HSE06 in the 96-site cell, where both relaxed the forms and the bands. HSE06 had no search of its own. The barrier has no spin polarisation. Single points at 420 eV, with the searches' k-points, then tested the lowest form and the highest saddle against r²SCAN's triplet and, if that lay under 2.5 eV above, against a start with opposite spins. Warnings about magnetism can come from those. There is no zero-point, thermal, spin–orbit or added dispersion term.", "known_errors": "Against measured barriers of interstitials, r²SCAN missed 13 in covalent semiconductors, mostly silicon, by 0.11 eV on average (at worst 0.75 too low); 5 of H, Li and He in TiO₂, SnO₂ and In₂O₃ by 0.42 eV on average (at worst 1.15 too low); and 10 loosely measured ones, most in nitrides, by 0.43 eV on average (at worst 1.15 too low). HSE06 did about as well. None was of a halogen or in HfO₂, ZrO₂ or Al₂O₃, and a measured barrier can include trapping or be along a harder direction. The search can miss a lower form or path. A second one, with other random starts and twice the effort, moved 3 of 97 barriers by over 0.1 eV. VASP, on the same structures, came within 0.02 eV of 18 r²SCAN barriers of closed-shell defects in hosts with a gap, on average, and 0.11 at worst.", "doubts": ["Some of these results are doubtful; see the notes after them."], "migration_barrier_eV": {"r2SCAN": 3.33, "HSE06": 3.5}, "r2SCAN_barrier_is_for_travel": "within the (0 0 1) plane", "directions": {"about": "These are r²SCAN's as relaxed, and those by extent count from form A. Directions and planes are in the conventional cell, and stand for their equivalents, which together may span more dimensions than one path does. All but the lowest had a lighter search, and so are upper bounds.", "r2SCAN_barriers_by_extent_of_travel_eV": {"within the (0 0 1) plane": 3.33, "in all three dimensions": 4.6}}, "path": {"about": "Structures and energies here are r²SCAN's as relaxed, before the final single points, and energies count from form A. A letter stands for all of a form's copies by symmetry, and a hop may be taken either way. Up to five of the lowest forms are listed, with those on the path. Other atoms than those named may lie well off their sites.", "forms": {"A": {"r2SCAN_energy_eV": 0.0, "is": "Cr between the sites. Nearest to the guest are 3 Si at 2.13 Å, 6 C at 2.16 to 2.28 Å and at least 3 Si at 2.47 Å."}, "B": {"r2SCAN_energy_eV": 0.39, "is": "Cr between the sites. Nearest to the guest are 4 Si at 2.07 to 2.08 Å and 6 C at 2.22 Å."}, "C": {"r2SCAN_energy_eV": 0.72, "is": "Cr between the sites. Nearest to the guest are 1 C at 1.71 Å."}, "D": {"r2SCAN_energy_eV": 0.89, "is": "Cr between the sites. Nearest to the guest are 1 C at 1.71 Å."}, "E": {"r2SCAN_energy_eV": 2.06, "is": "Cr between the sites. Nearest to the guest are 1 C at 1.67 Å and 3 Si at 2.09 Å."}, "F": {"r2SCAN_energy_eV": 3.14, "is": "Cr between the sites. Nearest to the guest are 1 C at 1.75 Å, 2 Si at 2.02 to 2.13 Å and 2 C at 2.09 to 2.19 Å."}}, "hops": [{"hop": 1, "between": ["A", "F"], "largest_moves": "Cr by 1.7 Å", "r2SCAN_energies_along_it_eV": [0.0, 0.95, 2.41, 3.33, 3.14], "is_the_highest": true, "its_moments_or_occupations_change_on_the_way": true}], "a_sequence_of_hops_that_repeats": [1, 1], "at_the_highest_saddle": "Nearest to the guest are 1 C at 1.78 Å, 2 Si at 2.05 to 2.11 Å and 2 C at 2.09 to 2.10 Å."}, "other_spins_with_energies_over_this_lowest_form": [{"unpaired_electrons": 2, "lowest_form_eV": {"r2SCAN_in_the_smaller_cell": 0.66}, "top_of_its_path_eV": {"r2SCAN_in_the_smaller_cell": 3.01}}, {"unpaired_electrons": 4, "lowest_form_eV": {"r2SCAN": 0.45, "HSE06": 0.42}, "top_of_its_path_eV": {"r2SCAN": 2.6, "HSE06": 2.5}}], "r2SCAN_as_relaxed_by_sites_in_the_supercell_eV": {"96": 3.42, "400": 3.33, "96, for the larger cell's form and saddle": 3.4}, "structures": {"about": "The cells are the host's r²SCAN ones. The atoms are those within 4.5 Å of the guest, in Å from it, as r²SCAN relaxed them. The saddle needn't lie beside the lowest form.", "space_group": "P6_3mc (186)", "conventional_cell_ang": [[3.078, 0.0, 0.0], [-1.539, 2.665, 0.0], [0.0, 0.0, 10.077]], "supercell_ang": [[15.388, 0.0, 0.0], [-7.694, 13.326, 0.0], [0.0, 0.0, 20.153]], "lowest_form": ["Cr 0.00 0.00 0.00", "Si 0.00 -1.95 -0.85", "Si -1.69 0.98 -0.85", "Si 1.69 0.98 -0.85", "C 1.61 0.93 1.09", "C -1.61 0.93 1.09", "C 0.00 -1.86 1.09", "C -1.54 -0.89 -1.42", "C 1.54 -0.89 -1.42", "C 0.00 1.78 -1.42", "Si 0.00 1.79 1.70", "Si 1.55 -0.90 1.70", "Si -1.55 -0.90 1.70", "Si 3.09 -1.78 -0.81", "Si -3.09 -1.78 -0.81", "Si 0.00 3.56 -0.81", "C 0.00 3.56 1.07", "C 3.09 -1.78 1.07", "C -3.09 -1.78 1.08", "Si 0.00 1.77 -3.33", "Si 1.53 -0.89 -3.33", "Si -1.53 -0.89 -3.32", "C 3.15 1.82 -1.50", "C 0.00 -3.64 -1.50", "C -3.15 1.82 -1.50", "C 0.00 0.00 -3.96", "Si 3.10 1.79 1.70", "Si -3.10 1.79 1.70", "Si 0.00 -3.58 1.70", "C 0.00 1.77 3.58", "C 1.54 -0.89 3.58", "C -1.54 -0.89 3.58", "Si 0.00 0.00 4.21"], "highest_saddle": ["Cr 0.00 0.00 0.00", "C -1.50 0.20 0.93", "Si 0.61 -1.03 1.67", "C 1.94 0.06 0.77", "C 0.29 -0.78 -1.93", "Si -1.39 0.10 -1.58", "Si 1.86 0.16 -1.26", "C 0.29 -2.59 0.72", "Si -1.32 1.92 1.40", "C 0.27 2.68 0.69", "Si 0.27 -2.55 -1.21", "Si 1.84 1.84 1.36", "Si 0.28 2.69 -1.22", "C -1.31 1.92 -1.94", "C 1.87 1.92 -1.88", "Si -2.89 -0.82 1.39", "C 0.32 -0.84 3.42", "C -2.90 -0.84 -1.91", "Si 3.42 -0.83 1.35", "Si 0.28 -0.77 -3.77", "C -2.81 -2.58 0.71", "C 3.37 -0.79 -1.83", "Si -1.27 -3.46 1.34", "C -1.26 1.88 3.28", "Si -2.81 -2.57 -1.19", "Si 0.28 0.99 3.89", "C -2.82 2.79 0.69", "C -1.26 -3.45 -1.82", "Si -2.81 2.77 -1.21", "C 1.82 1.86 3.24", "Si 1.85 -3.48 1.33", "C 1.81 -3.45 -1.82", "C 3.38 -2.60 0.71", "Si 3.36 -2.57 -1.19", "C -2.82 -0.82 3.27", "C 3.36 2.75 0.70", "Si -1.27 1.90 -3.79", "C -4.38 0.08 0.70", "Si -1.28 -1.71 3.90", "C 0.28 1.01 -4.37"]}, "notes_on_the_results": {"doubts": ["At the highest saddle the closed shell isn't the lowest electronic state. With opposite spins free to part, and no net moment, a single point is lower in r²SCAN by 0.15 eV; in HSE06, on r²SCAN's structure in the smaller cell, by 0.17 eV; in HSE06, at its own highest saddle in the smaller cell, by 0.19 eV. In r²SCAN a state with two unpaired electrons is 0.21 eV lower than the closed shell. The barrier as calculated is the closed shell's, and so may be too high.", "If the spin changes on the way, to 2 unpaired electrons, the barrier in r²SCAN in the smaller cell could be as low as 3.01 eV. The crossing between the spins wasn't calculated.", "If the spin changes on the way, to 4 unpaired electrons, the barrier in r²SCAN could be as low as 2.60 eV. The crossing between the spins wasn't calculated.", "If the spin changes on the way, to 4 unpaired electrons, the barrier in HSE06 could be as low as 2.50 eV. The crossing between the spins wasn't calculated."]}, "warnings_in_any_run_including_those_set_aside": {"cutoff_below_recommended": "The cutoff of 420 eV is below the recommended 500 eV.", "changed_orbitals": "An atom's p, d or f electrons moved to other orbitals or atoms between two SCF runs.", "neb_electronic_states": "The barrier may be based on energies from two different electronic states.", "neb_end_point": "The first end point has a residual force of 0.157 eV/Å, so the barrier from this end point is underestimated.", "changed_spin": "The magnetic moment of an atom or the cell changed by 0.2 Bohr magnetons between two SCF runs.", "barrier_in_doubt": "Irregular forces or failed SCFs left it unclear whether the highest-energy image is a first-order saddle point.", "lost_moment": "An atom or the cell lost its initial magnetic moment."}, "run_times": ["a first look at one charge, with several r²SCAN relaxations side by side, in our DFT code (97 atoms): 423 s on 16 vCPUs (AMD EPYC).", "a stretch of the search, which is many r²SCAN relaxations and elastic bands, in our DFT code, 11 runs (97 to 401 atoms): 1,402 to 7,757 s each on 16 vCPUs (AMD EPYC).", "r²SCAN single point, in our DFT code, 12 runs (97 atoms): 10 to 28 s each on 16 vCPUs (AMD EPYC).", "a stretch of the search, which is many r²SCAN relaxations and elastic bands, in our DFT code, 4 runs (97 to 401 atoms): 2,008 to 6,837 s each on 32 vCPUs (AMD EPYC).", "r²SCAN single point, at the higher cutoff and on the finer mesh, in our DFT code, 4 runs (401 atoms): 398 to 747 s each on 16 vCPUs (AMD EPYC).", "relaxations in r²SCAN and then in HSE06, in our DFT code, 2 runs (97 atoms): 49 to 249 s each on 16 vCPUs (AMD EPYC).", "elastic bands in r²SCAN and then in HSE06, with their ends' relaxations, in our DFT code, 2 runs (97 atoms): 548 to 832 s each on 16 vCPUs (AMD EPYC).", "HSE06 single point, in our DFT code, 2 runs (97 atoms): 43 to 64 s each on 16 vCPUs (AMD EPYC).", "r²SCAN single points that test a closed shell against spin-polarised states, in our DFT code (401 atoms): 784 s on 16 vCPUs (AMD EPYC).", "r²SCAN and HSE06 single points that test a closed shell against spin-polarised states, in our DFT code, 2 runs (97 atoms): 245 to 318 s each on 16 vCPUs (AMD EPYC)."]}